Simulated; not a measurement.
{"formula": "BaRh2", "space_group": "Fd-3m", "property": "surface energy and work function", "of": {"face": "(1 0 0)", "terminations": ["2 Rh, with Ba at 0.98 Å beneath it as cut", "Ba, with 2 Rh at 0.98 Å beneath it as cut"]}, "method": {"name": "r²SCAN on a slab", "program": "dft", "known_error": "In our r²SCAN tests, work functions were 0.2 eV too low on average and up to 0.7 (37 faces of 16 crystals), and five elements' mean surface energies within 21% of measurement; compounds' are untested."}, "notes": ["Those differ slightly, which adds to the error of any difference between the runs, and can by itself fail a check.", "The surface stress is rough: in our test on one face of a metal, it went from 0.8 to 1.9 N/m with the mesh and the thickness.", "The cut breaks 32.4 Ba–Rh (3.26 Å), 13.0 Rh–Rh (2.78 Å) and 6.5 Ba–Ba (3.40 Å) bonds per nm², for the two new faces together.", "The slab's two sides differ, so its energy and stress are their means, and any pair of numbers is in the order of the terminations.", "The slab is bare and stoichiometric. A learned potential (PET-OMat) chose its cut and starting positions, from which r²SCAN relaxed it, with its middle held. A reconstruction may have been missed, and no other thickness was tried.", "The remaining notes are on the crystal's structure and ground state.", "A real form can lie above another if it is made at high pressure or temperature. DFT can also misrank two forms, as r²SCAN puts rutile above anatase, and hcp Co above bcc."], "caution": "Some of these results are doubtful; see the notes after them.", "structure": {"origin_choice": 2, "cell": {"a": 7.859}, "sites": [["Ba", "8a", 0.125, 0.125, 0.125], ["Rh", "16d", 0.5, 0.5, 0.5]], "relaxed_in": "r²SCAN", "starting_structure": "a calculated one from the Materials Project", "slab": {"atoms": 18, "thickness_A": 11.8, "surface_cell": {"a": 5.56, "b": 5.56, "gamma": 90.0}}}, "values": {"mean_surface_energy_J_per_m2": 1.06, "work_function_eV": [3.26, 2.17], "mean_tensile_surface_stress_averaged_over_directions_N_per_m": 1.5, "outer_atoms_move_out_from_slab_middle_A": [{"Rh": -0.4}, {"Ba": 0.15}]}, "ground_state": {"method": "r²SCAN", "program": "dft", "energy_above_hull_meV_per_atom": 42, "magnetic_order": "ferromagnetic"}, "notes_on_the_results": {"notes": ["The slab loses the crystal's weak moments, of up to 0.28 μB, so its energy is counted from the crystal without them. A run can lose moments even where they would lower its energy, so a slab with moments may be lower.", "Another cut of this face gives 0.99 J/m².", "Another cut of this face gives 0.98 J/m².", "The remaining notes are on the crystal's structure and ground state.", "The crystal lies 42 meV per atom above another structure of this formula, one from our own calculations in space group P4_332.", "DFT often gives a metal weak moments that the real one lacks, so this one's may not be real."]}, "run_times": {"this_property": ["The learned potential PET-OMat, first guess at the structure, which DFT may not use (6 atoms): 15 s on 4 vCPUs (AMD EPYC).", "The learned potential PET-OMat, screening and relaxations of candidate slabs, 3 runs (at most 96 atoms): from 36 s (1 face) to 5.2 min (7 faces) on 16 vCPUs (AMD EPYC), summing to 6.8 min.", "r²SCAN relaxation in a fixed cell, 9 runs (spin-polarised, cell with vacuum): from 46 s (18 atoms, 49 k-points, 4 steps) to 3.2 min (36 atoms, 28 k-points, 6 steps) on 16 vCPUs (AMD EPYC), summing to 21 min.", "r²SCAN single point, 9 runs: from 26 s (12 atoms, 833 k-points) to 4.0 min (12 atoms, 900 k-points, spin-polarised) on 16 vCPUs (AMD EPYC), summing to 15 min.", "r²SCAN single point, 4 runs (6 atoms): from 54 s (1,700 k-points) to 3.4 min (1,680 k-points, spin-polarised) on 4 vCPUs (AMD EPYC), summing to 8.2 min.", "r²SCAN single point (36 atoms, 50 k-points, spin-polarised, cell with vacuum): 12 min on 16 vCPUs (AMD EPYC).", "Together these used 15 vCPU-hours.", "These runs were for 6 cuts of its faces together."]}}